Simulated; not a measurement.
{"formula": "PbTiO3", "space_group": "P4mm", "property": "a dopant's or impurity's charge states, levels and formation energy", "of": {"defect": "Sc on Ti's site"}, "series": ["Guests on Ti's site in PbTiO3 (P4mm)", "Sc on Ti's site in different crystals"], "results": {"r²SCAN": {"method": {"name": "r²SCAN supercell at one k-point, searched from several starting structures in PBEsol, corrected for its size, and set against HSE06's band edges, with the energies of the states that are stable or nearly so from a larger supercell of 115 atoms", "program": "VASP 6.6.1 for the supercells and the alignment of the band edges, and our DFT code for the host's permittivities, gap in HSE06 and competing phases, with our own scripts for the search, the relaxations and the size correction", "known_error": "As it's run here, 23 levels of single acceptors were 0.20 eV from measured ones on average, or 48% of their mean depth, and mostly too deep. It gave no value for 1 more, which may be the harder ones. The tests of the method as it's run here weren't blind: the calculation, and our rules for which values count, were refined after results on those cases had been seen, though nothing was fitted to them. With earlier builds and no larger supercell, a blind test missed our pass mark on 15 acceptors, whose depths were 0.20 eV from measured ones on average (75% of the mean depth), and mostly too large. Localised holes have come out as much as 0.8 eV too deep, which for Zn in Ga₂O₃ was 108% of the measured depth. Formation energies were checked only for 8 interstitial 3d metals in Si, and were 0.43 eV (16%) from measured ones on average, and mostly too low.", "formation_energies": "They are VASP's, all raised by 0.03 eV, which is our DFT code's difference from it on single points at a charge of −1, each with its own elements. That is because VASP's PAW files here are lighter."}, "values": {"host_band_gap_in_HSE06_eV": 3.06, "stable_charges": null, "transition_levels": [{"charges": "0/-1", "above_valence_band_eV": null, "below_conduction_band_eV": null}], "formation_energy_with_fermi_level_at_valence_band_top_eV": {"0": null, "-1": 1.43}, "formation_energy_with_fermi_level_in_mid_gap_eV": -0.1, "growth_for_these_energies": {"favours_the_defect": "most", "chemical_potentials_from_elements_at_0_K_eV": {"Sc": -8.01, "Ti": -8.05}, "in_equilibrium_with": ["O₂ gas at 1000 K and 1 bar", "solid PbO from the Materials Project", "solid Sc₂O₃ from the Materials Project"]}, "unpaired_electrons": {"0": 1, "-1": 0}}, "bader_charges": {"method": "Bader's partition of r²SCAN's density in our DFT code, on VASP's structures and spins, in units of e. They are usually much smaller than formal charges.", "by_the_cell's_charge": {"+1": {"guest": 2.1, "atom_that_it_replaces": 2.28, "nearest_neighbours": [{"element": "O", "count": 5, "mean_charge": -1.25, "in_the_perfect_crystal": -1.25}]}, "−1": {"guest": 2.06, "atom_that_it_replaces": 2.28, "nearest_neighbours": [{"element": "O", "count": 5, "mean_charge": -1.3, "in_the_perfect_crystal": -1.25}]}}}, "second_code": {"method": "Our DFT code repeated the stable states in r²SCAN as single points on VASP's structures and spins, with its own PAW files and its own energies of the elements. It then searched each for a lower electronic state, with the spin free and the atoms held. The structures, the band edges, any change in a larger supercell and any hydrogen-like estimate are taken from the first calculation, so those aren't checked.", "formation_energy_from_the_elements_in_mid_gap": {"VASP_eV": -0.08, "dft_eV": -0.06}, "search_by_charge": {"+1": "It found no state more than 0.05 eV lower.", "−1": "It found no state more than 0.05 eV lower."}}}, "HSE06": {"method": {"name": "HSE06 supercell at one k-point, with the atoms relaxed from where r²SCAN left them after a search in PBEsol, and corrected for its size, with r²SCAN's changes of energy in a larger supercell of 115 atoms", "program": "Our DFT code, after the semilocal runs in VASP 6.6.1, with our own scripts for the search, the relaxations and the size correction", "known_error": "As it's run here, 22 levels of single acceptors were 0.12 eV from measured ones on average, or 29% of their mean depth. It gave no value for 2 more, which may be the harder ones. The tests of the method as it's run here weren't blind: the calculation, and our rules for which values count, were refined after results on those cases had been seen, though nothing was fitted to them. It usually binds a localised hole less deeply than the study in r²SCAN does."}, "values": {"host_band_gap_eV": 3.12, "stable_charges": null, "transition_levels": [{"charges": "+1/-1", "above_valence_band_eV": null, "below_conduction_band_eV": null}]}}, "DD-RSH-CAM": {"method": {"name": "DD-RSH-CAM supercell at one k-point, with the atoms relaxed from where r²SCAN left them after a search in PBEsol, and corrected for its size, with r²SCAN's changes of energy in a larger supercell of 115 atoms", "program": "Our DFT code, after the semilocal runs in VASP 6.6.1, with our own scripts for the search, the relaxations and the size correction", "known_error": "As it's run here, 20 levels of single acceptors were 0.53 eV from measured ones on average, or 122% of their mean depth, and mostly too deep. We count that as a miss. It gave no value for 4 more, which may be the harder ones. The tests of the method as it's run here weren't blind: the calculation, and our rules for which values count, were refined after results on those cases had been seen, though nothing was fitted to them. Localised holes have come out over 1 eV too deep, which for Li in MgO is over 150% of the measured depth."}, "values": {"host_band_gap_eV": 3.86, "stable_charges": null, "transition_levels": [{"charges": "+1/-1", "above_valence_band_eV": null, "below_conduction_band_eV": null}]}}}, "agreement": "No functional gave this defect settled charges or levels, so there are none to compare.", "formation_energy_from_the_elements_in_mid_gap": {"about": "The guest comes from its element at 0 K, and any atom that it replaces returns to its own, so no compound limits their chemical potentials. The Fermi level is in the middle of HSE06's gap, and each method has its own lowest charge there. The elements have r²SCAN's structures and magnetic orders in each method, but for weak moments and moves worth under 0.05 eV, and any change that r²SCAN found in a larger supercell is added in each. Unless it's noted otherwise, the r²SCAN and rev-vdW-DF2 values are VASP's, shifted by our DFT code's difference from it on single points in r²SCAN. The HSE06 value comes from the same code and supercells as its levels, with no dispersion forces. The rev-vdW-DF2 value comes from single points in VASP on r²SCAN's structures and spins, at each charge within 0.5 eV of the lowest in r²SCAN. HSE06's and rev-vdW-DF2's formation energies haven't been checked against measurements. HSE06's value rests on elemental Sc and Ti, and a hybrid is poorly suited to a metal with partly filled d bands.", "r²SCAN": {"program": "VASP, shifted towards our DFT code", "charge": -1, "energy_eV": -0.06}, "HSE06": {"program": "our DFT code", "charge": -1, "energy_eV": -0.06, "by_charge_with_fermi_level_at_valence_band_top_eV": {"−1": 1.5}}, "rev-vdW-DF2": {"program": "VASP, shifted towards our DFT code", "charge": -1, "energy_eV": -0.17}, "agreement": {"on_the_sign": "too near zero to tell", "spread_eV": 0.11}}, "explaining_quantities": {"about": "These are for the first supercell, and the charges that came out stable, except those whose energy is only an estimate. Each functional relaxes from the last one's structure, and stops once it's predicted to gain under 8 meV more (16 in r²SCAN, after its first step), so distances may be a few hundredths of an Å off its own minimum, or still the last one's. One k-point can split bonds that should be equal, by as much as 6% for a soft centre in a narrow gap, and so a splitting of that size doesn't show a real distortion. A guest's move off its site may be false too. Orbitals are Kohn–Sham ones at the supercell's one k-point, which misses the band edges, and count from that functional's own valence-band top with no correction for the cell's charge, so they aren't transition levels. The nearest atoms needn't all be bonded.", "host_band_edges_on_r²SCAN's_structure_with_the_mean_potentials_aligned": {"r²SCAN": {"valence_band_top_eV": 0.0, "conduction_band_bottom_eV": 2.14}, "HSE06": {"valence_band_top_eV": -0.37, "conduction_band_bottom_eV": 2.69}}, "host_static_permittivity_in_r²SCAN_principal_values": [16.8, 52.2, 52.2], "r²SCAN": {"moments_and_shares": "within VASP's atomic spheres", "nearest_atoms_of_the_replaced_atom_Å": {"O": [1.76, 1.97, 1.97, 1.97, 1.97]}, "by_charge": {"+1": {"is_settled": false, "nearest_atoms_Å": {"O": [2.02, 2.05, 2.06, 2.08, 2.11]}, "guest_off_its_site_Å": 0.13, "largest_move_of_a_host_atom_Å": 0.63, "the_cell's_moment_μB": 0, "highest_filled_orbital": {"eV": -0.62, "percent_on_the_guest": 0}, "lowest_empty_orbital": {"eV": 0.7, "percent_on_the_guest": 2}}, "-1": {"is_settled": false, "no_atom_moved_in_this_functional": true, "nearest_atoms_Å": {"O": [1.95, 2.08, 2.08, 2.08, 2.08]}, "guest_off_its_site_Å": 0.05, "largest_move_of_a_host_atom_Å": 0.24, "the_cell's_moment_μB": 0, "highest_filled_orbital": {"eV": -0.49, "percent_on_the_guest": 0}, "lowest_empty_orbital": {"eV": 2.21, "percent_on_the_guest": 1}}}}, "HSE06": {"moments_and_shares": "Hirshfeld's and Voronoi's, in our DFT code", "nearest_atoms_of_the_replaced_atom_Å": {"O": [1.72, 1.98, 1.98, 1.98, 1.98]}, "by_charge": {"+1": {"is_settled": false, "nearest_atoms_Å": {"O": [2.0, 2.04, 2.05, 2.09, 2.13]}, "guest_off_its_site_Å": 0.15, "largest_move_of_a_host_atom_Å": 0.73, "the_cell's_moment_μB": 0, "highest_filled_orbital": {"eV": -0.66, "percent_on_the_guest": 0}, "lowest_empty_orbital": {"eV": 1.59, "percent_on_the_guest": 2}}, "-1": {"is_settled": false, "nearest_atoms_Å": {"O": [1.93, 2.08, 2.09, 2.09, 2.09]}, "guest_off_its_site_Å": 0.06, "largest_move_of_a_host_atom_Å": 0.27, "the_cell's_moment_μB": 0, "highest_filled_orbital": {"eV": -0.54, "percent_on_the_guest": 0}, "lowest_empty_orbital": {"eV": 3.21, "percent_on_the_guest": 1}}}}, "DD-RSH-CAM": {"moments_and_shares": "Hirshfeld's and Voronoi's, in our DFT code", "nearest_atoms_of_the_replaced_atom_Å": {"O": [1.71, 1.98, 1.98, 1.98, 1.98]}, "by_charge": {"+1": {"is_settled": false, "nearest_atoms_Å": {"O": [1.99, 2.04, 2.05, 2.09, 2.14]}, "guest_off_its_site_Å": 0.15, "largest_move_of_a_host_atom_Å": 0.75, "the_cell's_moment_μB": 0, "highest_filled_orbital": {"eV": -0.65, "percent_on_the_guest": 0}, "lowest_empty_orbital": {"eV": 2.15, "percent_on_the_guest": 2}}, "-1": {"is_settled": false, "nearest_atoms_Å": {"O": [1.93, 2.09, 2.09, 2.09, 2.09]}, "guest_off_its_site_Å": 0.06, "largest_move_of_a_host_atom_Å": 0.29, "the_cell's_moment_μB": 0, "highest_filled_orbital": {"eV": -0.51, "percent_on_the_guest": 0}, "lowest_empty_orbital": {"eV": 3.95, "percent_on_the_guest": 1}}}}}, "structure": {"host": {"relaxed_in": "r²SCAN", "relaxed_by": "our DFT code", "cell": {"a": 3.842, "c": 4.483}, "sites": [["Pb", "1a", 0, 0, 0], ["Ti", "1b", 0.5, 0.5, 0.4515], ["O", "1b", 0.5, 0.5, 0.8398], ["O", "2c", 0.5, 0, 0.3487]], "starting_structure": "a measured one from the Crystallography Open Database"}, "defect_in_r²SCAN": {"supercell_vectors_Å": [[7.685, -3.842, 4.483], [3.842, 7.685, -4.483], [-3.842, 7.685, 4.483]], "the_16_nearest_atoms_from_the_guest_by_charge_Å": {"+1, not settled": [["O", 0.38, -0.38, 1.95], ["O", -0.04, -1.95, -0.62], ["O", 1.97, 0.05, -0.6], ["O", 0.0, 2.04, -0.4], ["O", -2.08, 0.06, -0.37], ["O", -0.04, 0.13, -2.61], ["Pb", 1.83, 1.97, -1.98], ["Pb", -2.03, -1.9, -1.93], ["Pb", 1.9, -1.85, -2.12], ["Pb", -2.01, 1.97, -1.94], ["Pb", -1.9, -1.88, 2.53], ["Pb", 1.84, 1.93, 2.59], ["Ti", 0.0, -3.74, -0.02], ["Ti", 3.74, -0.01, 0.06], ["Pb", -1.98, 1.97, 2.52], ["Pb", 1.82, -1.86, 2.74]], "-1, not settled": [["O", 0.0, 0.0, 1.95], ["O", -2.0, 0.0, -0.54], ["O", 0.0, -2.01, -0.54], ["O", 2.01, 0.0, -0.53], ["O", 0.0, 2.01, -0.53], ["O", 0.01, 0.0, -2.78], ["Pb", 1.92, 1.92, -2.07], ["Pb", 1.92, -1.92, -2.07], ["Pb", -1.92, 1.92, -2.07], ["Pb", -1.93, -1.93, -2.08], ["Pb", -1.88, 1.88, 2.39], ["Pb", 1.89, -1.89, 2.39], ["Pb", -1.89, -1.89, 2.39], ["Pb", 1.89, 1.89, 2.4], ["Ti", -3.86, 0.0, -0.07], ["Ti", 0.01, 3.86, -0.05]]}}}, "notes": {"on all the methods": ["Charges from +1 to −1 were calculated, in a supercell of 60 atoms whose images lie 9.7 Å apart. There, at one mean-value k-point, away from Γ, VASP relaxed 19 defect structures with PBEsol, and then, with r²SCAN, the best at each charge that the defect held. A relaxation stops, often at its first step in the second functional, once it is predicted to gain under 4 meV more in the first or 8 meV in the second (16 after its first step), and that gain is counted. One that runs out of steps may have up to 50 meV left. The size correction (after Kumagai and Oba) uses a static permittivity of 17 to 52 by axis. Of the structures in PBEsol, 8 began from random distortions, at charges of +1 and −1. Where PBEsol left other forms near the best there, the lowest few were relaxed in r²SCAN too. That stage found no clearly lower state that is counted.", "This Sc has no valence electron left to give once the defect's charge is −1, so at +1 the further holes are on the host's atoms.", "Only the nearest neighbours are listed, so longer bonds may be left out.", "Every value leaves out spin–orbit coupling, which in r²SCAN narrows the host's gap by 0.02 eV (1%).", "The host was relaxed with its symmetry kept. On a coarser k-mesh that both codes took, VASP's gap with the supercell's PAW files differs from our DFT code's in HSE06 by −0.065 eV (−2.1%), and in DD-RSH-CAM by −0.062 eV (−1.7%). The conduction-band bottom is set by our DFT code's gap, so depths below it from VASP's cells would change by as much against VASP's own.", "DD-RSH-CAM's share of exact exchange comes from the electronic permittivity in r²SCAN, and wasn't made self-consistent. Fitted to the screening in the random-phase approximation on r²SCAN's bands, its inverse range is 1.40 Å⁻¹.", "The search can still miss a lower structure. In 91 settled defects of a random sample, twelve further random starting structures at each charge that they held lowered the least energy at some Fermi level by over 0.1 eV in 11, in r²SCAN's first supercell. The median of those falls was 0.4 eV (17% of the gap), and the largest 1.9 eV. Counting unstable charges too, 27 of 424 states fell by over 0.1 eV. This record's values include no such further random structures.", "To scale any error here, 0.1 eV is 3.3% of this crystal's gap in HSE06. The tests and other runs of ours that the methods' notes cite mostly used earlier builds of the programs."], "on r²SCAN": ["Aligned by the mean electrostatic potential, HSE06's valence-band top lies 0.37 eV below r²SCAN's, and its conduction-band bottom 0.55 eV above r²SCAN's, whose gap is 2.14 eV with the supercell's settings. Unless it is said below, a deep level stays put while those edges move, so its depth changes by that edge's shift.", "With r²SCAN, VASP also relaxed the states that are stable or nearly so in a larger supercell, of 115 atoms whose images lie 12.2 Å apart, and corrected them likewise. That changed their energies by −0.06 eV at +1 and +0.01 eV at −1. One more state was run in that cell, but at a charge of 0, a carrier that was held in the first cell didn't stay localised there by our test, which can be too strict, so its energy is less sure. The results include those changes, while the structures are the first cell's. Any other charge takes the change of the nearest one that was repeated. Counting from the valence-band top, the first cell alone gave (+1/−1) at 0.12 eV. Not all of that is settled.", "At a charge of −1, it has 5 O at 1.95 to 2.08 Å, where Ti had 5 O at 1.74 to 1.98 Å. At a charge of +1, it has 5 O at 2.02 to 2.11 Å, where Ti had 5 O at 1.74 to 1.98 Å.", "Where Sc has a partly filled d or f shell, its levels are less sure, since r²SCAN misplaces such a shell.", "These further numbers aren't settled. The distortion that traps the hole costs 0.80 eV, so that its light would peak at 2.23 eV.", "At a charge of +1, but for the move of the valence-band top to HSE06's, holes are bound hardly more deeply than in the perfect crystal, if at all, and may lie on the host. So that charge isn't counted. The charge 0 misses being stable by 0.13 eV. But its hole is taken to move with the valence-band top from r²SCAN to HSE06, which adds 0.37 eV, while those at +1 aren't, with much the same bonds to the guest. So it may be stable, and its energy and levels aren't settled. Whether a charge more positive than 0 is stable isn't known, since that turns on an energy that this method can't give.", "These numbers aren't settled, and are only for information. The charges that came out stable are +1 and −1. With the Fermi level at the valence-band top, the formation energy came out at 1.12 eV at a charge of +1 and 1.40 eV at 0. A localised carrier's energy is from an orbital of the distorted cell without it, and moves with its band edge from r²SCAN to HSE06. Counted from the valence-band top, the runs put the level (+1/−1) at 0.16 eV.", "O₂ is taken as no richer than at 1000 K and 1 bar, and all else is at 0 K. With the Fermi level less than 1.63 eV below the conduction-band bottom its energy is below zero, so it would form until it had pushed the Fermi level back.", "In such a compound of Pb and Ti, HSE06's gap may be too wide as well as too narrow, and the levels' depths err with it. The edges' error also passes into the formation energies of charged states, and of those with a shallow or localised carrier.", "The chemical potentials rest on energies at 0 K in r²SCAN, by our DFT code, of the elements, the host and any competing phases, each relaxed within its symmetry and searched for lower magnetic states in small cells. Those phases were picked from lists of known and predicted crystals by earlier calculations and learned potentials' estimates, so one may have been missed. Unmeasured cells that seem to be only the host with a little of the guest weren't counted."], "on HSE06": ["Our DFT code then relaxed the perfect cell and three of the defect's structures in HSE06, on the same lattice. The perfect cell's atoms moved by up to 0.04 Å, which gained 0.22 eV, and the defect's structures were given the same moves beforehand. The valence-band top and the gap of 3.12 eV are HSE06's by our DFT code for the crystal's own cell, whose atoms were relaxed likewise, but on a k-mesh and with its symmetry kept. That widened the gap by 0.06 eV.", "The study in r²SCAN has these doubts. At a charge of +1, but for the move of the valence-band top to HSE06's, holes are bound hardly more deeply than in the perfect crystal, if at all, and may lie on the host. So that charge isn't counted. The charge 0 misses being stable by 0.13 eV. But its hole is taken to move with the valence-band top from r²SCAN to HSE06, which adds 0.37 eV, while those at +1 aren't, with much the same bonds to the guest. So it may be stable, and its energy and levels aren't settled. Whether a charge more positive than 0 is stable isn't known, since that turns on an energy that this method can't give. The hybrid started only from its structures, so a level beside a charge of +1 isn't settled here either.", "At each structure's end our DFT code searched for a lower electronic state, with the net spin free. The atoms were held in that search, so it can miss a state that is lower only once they have moved. For the states that count it found none more than 0.03 eV lower.", "With r²SCAN, VASP also relaxed the states that are stable or nearly so in a larger supercell, of 115 atoms whose images lie 12.2 Å apart, and corrected them likewise. That changed their energies by −0.06 eV at +1 and +0.01 eV at −1. One more state was run in that cell, but at a charge of 0, a carrier that was held in the first cell didn't stay localised there by our test, which can be too strict, so its energy is less sure. HSE06 wasn't run in that cell, and its energies at those charges are given the same changes. Any other charge takes the change of the nearest one that was repeated.", "As the Fermi level rises through the gap, the defect's charge seems to go from +1 to −1. (+1/−1) isn't settled, and came out 0.15 eV above the valence-band top and 2.97 eV below the conduction-band bottom. It takes more than one electron at once (negative U), and there the charge 0 lies 0.14 eV higher by a hydrogen-like estimate.", "Counting from the valence-band top, the study from r²SCAN's energies, in HSE06's gap of 3.06 eV on r²SCAN's structure, has (+1/−1) at 0.16 eV. Not all of that study's levels are settled.", "At a charge of −1, it has 5 O at 1.93 to 2.09 Å, where Ti had 5 O at 1.70 to 1.98 Å. At a charge of +1, it has 5 O at 2.00 to 2.13 Å, where Ti had 5 O at 1.70 to 1.98 Å, and one O atom has moved 0.7 Å off its site.", "The defect's own relaxation in HSE06 gained 0.08 eV at +1, 0.02 eV at 0 and 0.01 eV at −1.", "Where Sc has a partly filled d or f shell, its levels are less sure, since its starting structures and spins come from semilocal functionals, and a hybrid too can misplace such a shell.", "In such a compound of Pb and Ti, HSE06's gap may be too wide as well as too narrow, and the levels' depths err with it."], "on DD-RSH-CAM": ["Our DFT code then relaxed the perfect cell and three of the defect's structures in DD-RSH-CAM, on the same lattice. The perfect cell's atoms moved by up to 0.05 Å, which gained 0.43 eV, and the defect's structures were given the same moves beforehand. The valence-band top and the gap of 3.86 eV are DD-RSH-CAM's by our DFT code for the crystal's own cell, whose atoms were relaxed likewise, but on a k-mesh and with its symmetry kept. That widened the gap by 0.10 eV. DD-RSH-CAM's share of exact exchange falls from 100% at short range to 17% at long range, which is the inverse of the crystal's electronic permittivity, and is half way between at 0.3 Å. Where a band edge is made of d levels whose shell isn't full, DD-RSH-CAM's gap can be far too wide: by 1 to 3 eV in the monoxides from MnO to NiO (Liu et al., 2020, J. Phys.: Condens. Matter 32, 015502). In our tests it is 0.7 eV too wide in TiO₂, whose shell is empty, and in LiCoO₂, whose cobalt has no moment, it is 6.5 eV where HSE06 gives 4.2.", "The study in r²SCAN has these doubts. At a charge of +1, but for the move of the valence-band top to HSE06's, holes are bound hardly more deeply than in the perfect crystal, if at all, and may lie on the host. So that charge isn't counted. The charge 0 misses being stable by 0.13 eV. But its hole is taken to move with the valence-band top from r²SCAN to HSE06, which adds 0.37 eV, while those at +1 aren't, with much the same bonds to the guest. So it may be stable, and its energy and levels aren't settled. Whether a charge more positive than 0 is stable isn't known, since that turns on an energy that this method can't give. The hybrid started only from its structures, so a level beside a charge of +1 isn't settled here either.", "At each structure's end our DFT code searched for a lower electronic state, with the net spin free. The atoms were held in that search, so it can miss a state that is lower only once they have moved. For the states that count it found none more than 0.03 eV lower.", "With r²SCAN, VASP also relaxed the states that are stable or nearly so in a larger supercell, of 115 atoms whose images lie 12.2 Å apart, and corrected them likewise. That changed their energies by −0.06 eV at +1 and +0.01 eV at −1. One more state was run in that cell, but at a charge of 0, a carrier that was held in the first cell didn't stay localised there by our test, which can be too strict, so its energy is less sure. DD-RSH-CAM wasn't run in that cell, and its energies at those charges are given the same changes. Any other charge takes the change of the nearest one that was repeated.", "As the Fermi level rises through the gap, the defect's charge seems to go from +1 to −1. (+1/−1) isn't settled, and came out 0.43 eV above the valence-band top and 3.43 eV below the conduction-band bottom. It takes more than one electron at once (negative U), and there the charge 0 lies 0.18 eV higher.", "Counting from the valence-band top, the study from r²SCAN's energies, in HSE06's gap of 3.1 eV, has (+1/−1) at 0.16 eV. That puts (+1/−1) 2.90 eV below HSE06's conduction-band bottom. Not all of that study's levels are settled.", "At a charge of −1, it has 5 O at 1.93 to 2.09 Å, where Ti had 5 O at 1.69 to 1.98 Å. At a charge of +1, it has 5 O at 1.99 to 2.14 Å, where Ti had 5 O at 1.69 to 1.98 Å, and one O atom has moved 0.8 Å off its site.", "The defect's own relaxation in DD-RSH-CAM gained 0.13 eV at +1, 0.04 eV at 0 and 0.02 eV at −1.", "The following capture's numbers are only for information, and aren't settled, since one of its two states isn't counted as stable. At a charge of 0 the defect can capture an electron from the conduction-band bottom, which frees 3.61 eV. The atoms then move, by 3.8 amu^½ Å in mass-weighted distance, and give 0.95 eV to phonons, so the emission peaks at 2.66 eV. Of that relaxation, 0.28 eV is the correction for the cell's size, mostly for the ions' polarisation beyond it. The motion and its forces are only those within the cell. By the forces that set off that motion, the phonons' mean energy is 50 meV, and so the Huang–Rhys factor is 19. That makes the band 0.52 eV wide at half its height in the cold, and 0.60 eV at 300 K. The two states' parabolas cross 1.9 eV up, which is the classical barrier to capture without light. Any error in DD-RSH-CAM's gap passes into these energies. This capture is at the level (0/−1), 0.25 eV above the valence-band top and 3.61 eV below the conduction-band bottom. That isn't among the levels above, since the state at a charge of 0 misses being stable by 0.18 eV where it comes nearest. In that state, with one unpaired electron and 68% of the atoms' spin on one O and one Pb, it has 5 O at 2.02 to 2.09 Å, where Ti had 5 O at 1.69 to 1.98 Å.", "Where Sc has a partly filled d or f shell, its levels are less sure, since its starting structures and spins come from semilocal functionals, and a hybrid too can misplace such a shell."]}, "run_times": ["HSE06 single point, with a search for lower states, in our DFT code (60 atoms): 396 s on 8 vCPUs (AMD EPYC).", "HSE06 relaxation, with a search for lower states, in our DFT code, 4 runs (60 atoms): 192 to 1,376 s each on 8 vCPUs (AMD EPYC, Intel Xeon).", "HSE06 band edges of the host in our DFT code (5 atoms): 8 s on 16 vCPUs (AMD EPYC).", "HSE06 relaxation of the host's own cell in our DFT code (5 atoms): 46 s on 8 vCPUs (Intel Xeon).", "HSE06 band edges of the host in our DFT code (5 atoms): 23 s on 8 vCPUs (Intel Xeon).", "DD-RSH-CAM single point, with a search for lower states, in our DFT code, 2 runs (60 atoms): 398 to 433 s each on 8 vCPUs (AMD EPYC, Intel Xeon).", "DD-RSH-CAM relaxation, with a search for lower states, in our DFT code, 4 runs (60 atoms): 430 to 1,015 s each on 8 vCPUs (AMD EPYC, Intel Xeon).", "DD-RSH-CAM band edges of the host in our DFT code (5 atoms): 13 s on 16 vCPUs (AMD EPYC).", "DD-RSH-CAM relaxation of the host's own cell in our DFT code (5 atoms): 74 s on 8 vCPUs (Intel Xeon).", "DD-RSH-CAM band edges of the host in our DFT code (5 atoms): 29 s on 8 vCPUs (AMD EPYC).", "HSE06 single point of a reference in our DFT code, 2 runs (2 atoms): 34 to 37 s each on 8 vCPUs (AMD EPYC).", "r²SCAN single point, with a search for lower states, in our DFT code, 3 runs (60 atoms): 57 to 112 s each on 8 vCPUs (Intel Xeon).", "r²SCAN single point of a reference in our DFT code, 2 runs (2 atoms): 6 to 11 s each on 8 vCPUs (AMD EPYC)."]}